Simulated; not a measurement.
{"formula": "In2Ga4Sn3", "space_group": "C2/m", "property": "relaxed structure and formation energy", "method": {"name": "r²SCAN", "program": "dft", "known_error": "On alloys and other crystals with few anions or none in our tests, it missed measured formation enthalpies by 0.05 eV per atom and volumes by 1.5% on average. Its competing phases and elements may have used any of our builds. Put on one zero, their energies agreed within 0.13 meV per atom in nine of ten, but about one magnetic run in fifty ended in another state."}, "notes": ["The values with spin–orbit coupling rest on a further run, with no atom moved. All the others leave it out.", "The hull is built from a list of measured and predicted phases of these elements, in the same method. Most of those were relaxed by a learned potential and then loosely by DFT, which in a few left the potential's cell as it was.", "The states at the Fermi level are averaged over about 0.1 eV.", "A label such as Ga1 counts that element's sites, in the structure's order.", "The formation energy is relative to tetragonal In, α-Ga and grey Sn.", "Our list of phases has no other structure of this formula, so none was compared.", "r²SCAN puts grey tin, the reference for Sn, about 0.1 eV per atom too far below white tin, the metal (against the real difference in Mehl et al., arXiv:2010.07168). So a metal's formation energy can be about 0.1 eV too high for each Sn atom, as our fit to measured intermetallics also finds, with a wide scatter. That changes its energy above the hull only where elemental Sn is a competing phase."], "caution": "Some of these results are doubtful; see the notes after them.", "structure": {"cell": {"a": 12.852, "b": 3.912, "c": 8.668, "beta": 78.39}, "sites": [["In", "4i", 0.3067, 0, 0.125], ["Ga", "4i", -0.0046, 0, 0.6579], ["Ga", "4i", 0.3688, 0, 0.7876], ["Sn", "2a", 0, 0, 0], ["Sn", "4i", 0.3446, 0, 0.4645]], "relaxed_in": "r²SCAN", "before_relaxation": {"source": "a calculated one from the Alexandria database", "space_group": "C2/m", "cell": {"a": 11.689, "b": 4.126, "c": 9.061, "beta": 90.25}, "sites": [["In", "4i", 0.3137, 0, 0.1588], ["Ga", "4i", 0.0122, 0, 0.6669], ["Ga", "4i", 0.3677, 0, 0.8282], ["Sn", "2a", 0, 0, 0], ["Sn", "4i", 0.3515, 0, 0.509]]}}, "values": {"formation_energy_eV_per_atom": 0.123, "energy_above_hull_meV_per_atom": 123, "cohesive_energy_eV_per_atom": 2.76, "band_gap_eV": 0.0, "states_at_fermi_level_per_eV_per_atom": 0.43, "unenhanced_sommerfeld_coefficient_mJ_per_K2_per_mol_of_atoms": 1.01, "density_g_per_cm3": 6.73, "volume_Å3_per_atom": 23.71, "magnetic_order": "none", "formation_energy_with_spin_orbit_eV_per_atom": 0.123, "band_gap_with_spin_orbit_eV": 0.0, "states_at_fermi_level_with_spin_orbit_per_eV_per_atom": 0.43, "dimensions_of_bonding": 3, "is_polar": false, "nearest_neighbours_Å": {"Ga–Ga": 2.65, "In–Ga": 2.87, "Ga–Sn": 2.88}, "neighbours": {"In": "3 Ga (1 at 2.87 and 2 at 2.97 Å), 3 Sn (1 at 3.08 and 2 at 3.18 Å) and 2 In at 3.45 Å", "Ga1": "3 Ga (2 at 2.65 and 1 at 2.72 Å) and 5 Sn (2 at 2.88, 1 at 2.98 and 2 at 3.42 Å)", "Ga2": "2 Ga at 2.65 Å, 3 In (1 at 2.87 and 2 at 2.97 Å) and 3 Sn (1 at 2.88 and 2 at 3.36 Å)", "Sn1": "6 Ga (2 at 2.98 and 4 at 3.36 Å) and 4 In at 3.18 Å", "Sn2": "5 Ga (3 at 2.88 and 2 at 3.42 Å), 1 In at 3.08 Å and 2 Sn at 3.09 Å"}, "lowest_mixture_of_other_formulas": [{"formula": "Ga", "share_of_atoms": 0.444}, {"formula": "Sn", "share_of_atoms": 0.333}, {"formula": "In", "share_of_atoms": 0.222}], "energy_above_that_mixture_meV_per_atom": 123}, "notes_on_the_results": {"notes": ["DFT reaches this structure both by itself and after a learned potential has taken the relaxation's first steps. No distortion of lower symmetry was looked for, except any that an order of spins or orbitals brings, so the crystal may be unstable against one.", "The crystal's relaxation moved far from the starting structure.", "No moments survive from a start with parallel spins."]}, "run_times": {"relaxation_and_ground_state": ["The learned potential PET-MAD, first guess at the structure, which DFT may not use (9 atoms): 14 s on 4 vCPUs (AMD EPYC).", "r²SCAN single point, 4 runs (9 atoms): from 12 s (160 k-points, light settings) to 15 s (48 k-points, spin-polarised) on 4 vCPUs (AMD EPYC), summing to 54 s.", "r²SCAN single point, 4 runs (9 atoms): from 7 s (162 k-points, spin-polarised, light settings) to 11 s (480 k-points) on 16 vCPUs (AMD EPYC), summing to 36 s.", "r²SCAN relaxation, 4 runs (9 atoms): from 10 s (80 k-points, 5 steps) to 43 s (432 k-points, 12 steps) on 16 vCPUs (AMD EPYC), summing to 92 s.", "r²SCAN single point with band energies (9 atoms, 200 k-points, bands at 264 k-points): 13 s on 16 vCPUs (AMD EPYC).", "r²SCAN single point with density of states (9 atoms, 108 k-points, 864-point k-mesh for the density of states): 11 s on 16 vCPUs (AMD EPYC).", "r²SCAN+SOC single point with density of states (9 atoms, 108 k-points, 864-point k-mesh for the density of states): 43 s on 16 vCPUs (AMD EPYC).", "Together these used 57 vCPU-minutes."]}}